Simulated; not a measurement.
{"formula": "Sr2Co(BO3)2", "space_group": "C2/m", "property": "altermagnetism and spin splitting", "method": {"name": "r²SCAN+U (U = 2.3 eV on Co)", "program": "dft", "known_error": "Its classing of a given order agreed with a second analysis for all 137 antiferromagnets in our tests, so it is as sure as the calculated order and structure."}, "notes": ["These values belong to the calculated collinear order, which may well not be the real one, and another order would have others.", "The remaining notes are on the crystal's structure and ground state.", "In our tests on oxides, the gap in r²SCAN with a U missed measured ones by 0.5 eV on average, and was about as often too wide as too narrow.", "r²SCAN+U can choose the wrong magnetic order, or give one to a crystal that really has none."], "structure": {"cell": {"a": 9.06, "b": 5.142, "c": 6.119, "beta": 118.12}, "sites": [["Sr", "4i", 0.2077, 0, 0.6862], ["Co", "2a", 0, 0, 0], ["B", "4i", 0.4407, 0, 0.2377], ["O", "4i", 0.2721, 0, 0.1599], ["O", "8j", 0.0285, 0.269, 0.2752]], "relaxed_in": "r²SCAN+U (U = 2.3 eV on Co)", "starting_structure": "a calculated one from the Open Quantum Materials Database"}, "values": {"is_altermagnet": false, "largest_spin_moment_within_a_sphere_μB": 2.63}, "ground_state": {"method": "r²SCAN+U", "program": "dft", "energy_above_hull_meV_per_atom": 0, "magnetic_order": "antiferromagnetic"}, "notes_on_the_results": {"notes": ["In the calculated order, spins are opposed in all of the Co–Co pairs at 5.14 Å and in half at 5.21 Å. The real crystal's pattern can be another.", "It isn't an altermagnet, since a translation takes one spin's atoms to the other's, which makes the two spins' bands the same at every k-point. None of the orders that were searched is one."]}}